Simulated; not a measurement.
{"formula": "BiCuS2", "space_group": "Pnma", "property": "point defect", "of": {"defect": "Bi vacancy"}, "method": {"name": "r²SCAN+rVV10 supercell at one k-point, searched from several starting structures in PBEsol, corrected for its size, and set against HSE06's band edges", "program": "VASP 6.6.1, with our DFT code for the band edges and the permittivity, and pydefect 0.10.1 for the correction", "known_error": "This sort of defect wasn't checked systematically, but donors' levels deeper than 0.1 eV were 0.4 eV from measured ones on average, and anion vacancies' 0.6 eV; formation energies were 0.5 eV off for Schottky and Frenkel pairs, nearly all in halides, and a like calculation of neutral oxygen vacancies was 0.8 eV off."}, "notes": ["Charges from +3 to −3 were calculated, in a supercell of 64 atoms whose images lie 9.9 Å apart. There, at one mean-value k-point, away from Γ, VASP relaxed 34 defect structures with PBEsol, and then, with r²SCAN+rVV10, the best at each charge that the defect held. A relaxation stops, often at its first step in the second functional, once it is predicted to gain under 4 meV more in the first or 8 meV in the second, and that gain is counted. One that runs out of steps may have up to 50 meV left. The size correction (after Kumagai and Oba) uses a static permittivity of 17 to 38 by axis.", "The remaining notes are on the crystal's structure and ground state.", "r²SCAN+rVV10 puts Cu's and Ag's filled d levels too high, so such a compound's gap is typically 0.6 to 1.1 eV too narrow, and can close.", "With spin–orbit coupling a gap in r²SCAN+rVV10 is usually too narrow, so it needn't be nearer the real one than the gap without."], "caution": "Some of these results are doubtful; see the notes after them.", "structure": {"cell": {"a": 6.18, "b": 3.891, "c": 14.362}, "sites": [["Bi", "4c", 0.2323, 0.25, 0.0623], ["Cu", "4c", 0.2443, 0.25, 0.8285], ["S", "4c", 0.1389, 0.25, 0.4011], ["S", "4c", 0.377, 0.25, 0.6804]], "relaxed_in": "r²SCAN+rVV10", "starting_structure": "a measured one from the Crystallography Open Database"}, "values": {"host_band_gap_eV": 1.3, "stable_charges": [1, -3], "further_charges_may_be_stable": true, "transition_levels": [{"charges": "+1/-3", "above_valence_band_eV": 0.49, "below_conduction_band_eV": 0.8}], "formation_energy_with_fermi_level_at_valence_band_top_eV": {"+2": 2.0, "+1": 1.81, "-1": 2.96, "-3": 3.79}, "formation_energy_with_fermi_level_in_mid_gap_eV": 1.84, "growth_for_these_energies": {"favours_the_defect": "most", "chemical_potentials_from_elements_at_0_K_eV": {"Bi": -0.25}, "in_equilibrium_with": ["solid Bi₂S₃ from the Materials Project", "solid Cu₃S₂ (structure by analogy)"]}, "opposite_growth": {"chemical_potentials_from_elements_at_0_K_eV": {"Bi": -0.09}, "in_equilibrium_with": ["elemental Cu", "solid Bi₂S₃ from the Materials Project"], "adds_to_formation_energy_eV": 0.16}}, "ground_state": {"method": "r²SCAN+rVV10", "program": "our DFT code", "energy_above_hull_meV_per_atom": 0, "magnetic_order": "none"}, "notes_on_the_results": {"notes": ["Aligned by the mean electrostatic potential, HSE06's valence-band top lies 0.55 eV below r²SCAN+rVV10's, and its conduction-band bottom 0.03 eV above r²SCAN+rVV10's, whose gap is 0.72 eV with the supercell's settings. These values leave out spin–orbit coupling, which narrows the ground state's gap by 0.17 eV. Unless it is said below, a deep level stays put while those edges move, so its depth changes by that edge's shift.", "The level (+1/−3) is where those two charges cross, but the charge 0 may be stable between them, since its hole might trap itself in so polar a crystal, and no distortion that would trap it was calculated. The charge of +1 may not be stable at all, since the state at a charge of −2 may lie lower.", "At a charge of −3, its 5 nearest S (at first 2.57 to 3.13 Å away) move by up to 0.1 Å outwards and 0.2 Å inwards. At a charge of +1, one S atom nearby moves 2.6 Å, into the empty site, and then has 2 S at 2.12 Å.", "At a charge of −1 it or the atoms near it can rearrange, but the best such structure that was found misses being stable by 0.16 eV where it comes nearest: one S atom nearby moves 1.0 Å towards the site, and then has 1 S at 2.10 Å and 1 Cu at 2.32 Å, while one other S atom moves 0.8 Å.", "At a charge of −1 or above, the vacancy's holes can bond the anions around it in many ways. So further starting structures brought those anions together, or moved one towards the empty site. The most promising new structures, if any, were also relaxed in r²SCAN+rVV10, and count where it finds them clearly lower. A still lower one isn't ruled out. Not every starting structure settled in the search for a distortion that traps a hole at a charge of −3, so a lower state at a charge of −2 may have been missed.", "These further numbers aren't settled. By r²SCAN+rVV10's own states, at +2, +1, 0, −1 and −3, (0/−1) lies 0.00 eV inside the valence band, and (+1/−3) lies 0.49 eV above the valence-band top. A carrier in a wide orbital is counted from its band edge there, and moves with it from r²SCAN to HSE06. The energy of so spread an electron depends on the cell. At its one k-point, the perfect crystal's lowest empty level lies 0.00 eV above the conduction-band bottom. With a calculated band mass of 2.1 free-electron masses, a hydrogen-like model would bind the hole at a charge of −2 by roughly 0.53 eV, though it doesn't hold for so tight an orbit.", "With the Fermi level at the conduction-band bottom, Cu on Bi's site and a distant vacancy of Cu together cost 0.7 eV less, so there this vacancy may turn into such a pair.", "With the Fermi level less than 0.03 eV below the conduction-band bottom its energy is below zero, so it would form until it had pushed the Fermi level back.", "At a charge of +2, where it isn't stable, the last carriers may be the band's own, which only so small a cell holds near the defect. Only the nearest neighbours are listed, so longer bonds may be left out."]}, "run_times": {"this_property": ["Our DFT code, r²SCAN single point, 2 runs (16 atoms): 7 s (24 k-points) and 14 s (112 k-points) on 4 vCPUs (AMD EPYC).", "Our DFT code, r²SCAN single point with band energies, 2 runs (16 atoms, 80 k-points): 9 s (bands at 52 k-points) and 12 s (bands at 103 k-points) on 16 vCPUs (AMD EPYC).", "Our DFT code, r²SCAN single point with band energies, 2 runs (16 atoms): 16 s (80 k-points, bands at 22 k-points) and 18 s (64 k-points, bands at 4 k-points) on 4 vCPUs (AMD EPYC).", "Our DFT code, HSE06 single point with band energies (16 atoms, 64 k-points, bands at 5 k-points): 2.5 min on 32 vCPUs (AMD EPYC).", "Our DFT code, r²SCAN DFPT Γ-point phonons, permittivity and Born charges with their ground state (16 atoms, 80 k-points, 288-point k-mesh for the density and further k-points of its own for the field's response): 4.0 min on 16 vCPUs (AMD EPYC).", "pydefect, finite-size charge corrections, 37 runs: 2 to 4 s each on 4 vCPUs, summing to 89 s.", "Its runs, timed or not, include those on the perfect crystal, and any on an element, but not those behind its hull of competing phases."]}}